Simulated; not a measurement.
{"formula": "Bi2ScIrO8", "space_group": "Cmmm", "property": "plasma frequency and Fermi velocity", "method": {"name": "r²SCAN", "program": "The DFT code and BoltzTraP2 26.3.1", "known_error": "In our tests on 28 metals, its plasma frequencies missed the measured ones by 13% in the median and were mostly too high, most of all in the magnets Fe and FeSn, at 1.7 and 2.6 times the measured."}, "notes": ["BoltzTraP2 interpolated the bands from 219 irreducible k-points. The sums over the Fermi surface are at 300 K, without spin–orbit coupling. The plasma frequency is Drude's, unscreened. All electrons are taken to have one mean free path λ, which isn't calculated. Correlations that make electrons heavier are left out.", "These are the figures of the magnetic order that is given, and can change much with that order.", "The remaining notes are on the crystal's structure and ground state.", "Without a U, r²SCAN can turn an insulating oxide or halide with moments into a metal.", "The magnetic orders were compared without spin–orbit coupling, which is strong on Ir, and can change which is lowest.", "r²SCAN can give a metal moments that are too large, or that the real one lacks, and can choose the wrong order."], "caution": "The crystal's structure or ground state is in some doubt; see the notes after the results.", "values": {"plasma_frequency_eV": 2.27, "rms_fermi_velocity_1e5_m_per_s": 3.17, "resistivity_times_mean_free_path_1e-16_ohm_m2": 31.9, "lowest_plasma_frequency_eV": 1.27, "highest_plasma_frequency_eV": 3.11, "resistivity_times_mean_free_path_along_best_axis_1e-16_ohm_m2": 17.9, "resistivity_times_mean_free_path_along_worst_axis_1e-16_ohm_m2": 82.4, "spin_polarisation_of_current_percent": 21}, "structure": {"cell": {"a": 6.87, "b": 6.868, "c": 6.698}, "sites": [["Bi", "4k", 0, 0, 0.2505], ["Sc", "2b", 0.5, 0, 0], ["Ir", "2c", 0.5, 0, 0.5], ["O", "4g", 0.1959, 0, 0], ["O", "4h", 0.222, 0, 0.5], ["O", "8n", 0, 0.3198, 0.2624]], "relaxed_in": "r²SCAN", "starting_structure": "a calculated one from the Alexandria database"}, "ground_state": {"method": "r²SCAN", "program": "dft", "energy_above_hull_meV_per_atom": 102, "magnetic_order": "ferromagnetic", "kind_of_order_is_decided_in_this_method": false}, "notes_on_the_results": {"notes": ["The plasma frequency is 3.11 eV along a, 2.04 along c and 1.27 along b, with a root mean square of 2.27.", "The resistivity times λ is 17.9 × 10⁻¹⁶ Ω m² along a, 38.3 along c and 82.4 along b, with a harmonic mean of 31.9.", "The mean plasma frequency is 1.77 eV for the majority spin and 1.43 eV for the minority spin, which add in squares. In these sums the two spins have 0.12 and 0.14 states per eV and atom, with root-mean-square velocities of 3.60 and 2.74 × 10⁵ m/s. With one relaxation time, the current's spin polarisation is 21%, in favour of the majority spin.", "The remaining notes are on the crystal's structure and ground state.", "The magnetic order is undecided, since the lowest states are too close to rank with confidence.", "Spin–orbit coupling takes the ground state's density of states at the Fermi level from 0.25 to 0.31 per eV per atom."]}, "run_times": {"this_property": ["r²SCAN single point with band energies, 3 runs (12 atoms, 576 k-points, spin-polarised): from 18 s (bands at 93 k-points) to 31 s (bands at 320 k-points) on 16 vCPUs (AMD EPYC), summing to 75 s.", "BoltzTraP2, band interpolation and Boltzmann transport, 2 runs (12 atoms, 7 bands): 3 s (93 irreducible k-points) and 3 s (219 irreducible k-points) on 4 vCPUs (AMD EPYC).", "Together these used 20 vCPU-minutes."]}}